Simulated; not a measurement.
{"formula": "U3Fe4Ge4", "space_group": "Immm", "property": "surface energy and work function", "of": {"face": "(0 0 1)", "termination": "half a plane of UGe2, with U at 1.90 Å beneath it as cut"}, "method": {"name": "r²SCAN on a slab", "program": "dft"}, "notes": ["The cut leaves half of one plane on each side, and a face that ends in a whole plane can have very different values.", "The cut breaks 18.0 U–Ge (3.00 to 3.12 Å), 10.8 U–U (3.77 to 3.79 Å), 7.2 Fe–Ge (2.51 Å) and 3.6 Ge–Ge (2.50 Å) bonds per nm², for the two new faces together.", "The slab is bare and stoichiometric. A learned potential (PET-OMat) chose its cut and starting positions, from which r²SCAN relaxed it.", "The values leave out spin–orbit coupling.", "The remaining notes are on the crystal's structure and ground state.", "r²SCAN puts the magnetic metals Cr, Fe and Co too low in energy beside many of their compounds, so one that has been made can seem unstable, most of all where that element is among its competing phases.", "A partly filled 5f shell has several states in r²SCAN, and a calculation can end in one that is up to 0.1 eV per atom above the lowest, with another gap and another ranking of the magnetic orders. In our tests, r²SCAN's volumes for metals with moments on uranium ran from 4% too small to 7% too large.", "DFT can miss strong correlation in the 5f bands of uranium, so the real states at the Fermi level may be quite different.", "r²SCAN can give a metal moments that are too large, or that the real one lacks, and can choose the wrong order."], "caution": "Some of these results are doubtful; see the notes after them.", "structure": {"cell": {"a": 4.266, "b": 6.52, "c": 13.974}, "sites": [["U", "2a", 0, 0, 0], ["U", "4j", 0.5, 0, 0.3643], ["Fe", "8l", 0, 0.3129, 0.3294], ["Ge", "4h", 0, 0.192, 0.5], ["Ge", "4i", 0, 0, 0.2146]], "relaxed_in": "r²SCAN", "starting_structure": "a calculated one from the Materials Project", "slab": {"atoms": 44, "thickness_A": 14.0, "surface_cell": {"a": 4.27, "b": 13.04, "gamma": 90.0}}}, "values": {"surface_energy_J_per_m2": null, "work_function_eV": null}, "ground_state": {"method": "r²SCAN", "program": "dft", "energy_above_hull_meV_per_atom": 8, "magnetic_order": "ferrimagnetic"}, "notes_on_the_results": {"notes": ["Those differ slightly, which adds to the error of any difference between the runs, and can by itself fail a check.", "More than 3.5 Å below the face, neighbouring atoms move 0.5 Å against each other as the slab relaxes, so it may no longer be a piece of this crystal. So its figures are unreliable, and none is given as a value.", "The remaining notes are on the crystal's structure and ground state.", "The ground state's moments on uranium are the spins alone, without the orbital moments that spin–orbit coupling brings. The real moments on uranium, and their order, may be quite different, and in many such metals they vanish."], "on_the_method": {"known_error": "None applies, since it gives no value."}}, "run_times": {"this_property": ["The learned potential PET-OMat, first guess at the structure, which DFT may not use (11 atoms): 8 s on 4 vCPUs (Intel Xeon).", "The learned potential PET-OMat, screening and relaxations of candidate slabs, 3 runs (at most 96 atoms): from 98 s (1 face) to 7.0 min (13 faces) on 16 vCPUs (Intel Xeon), summing to 11 min.", "r²SCAN relaxation in a fixed cell, 3 runs (spin-polarised, cell with vacuum): from 1.9 min (22 atoms, 54 k-points, 6 steps) to 15 min (55 atoms, 20 k-points, 12 steps) on 16 vCPUs (AMD EPYC), summing to 20 min.", "r²SCAN single point, 8 runs (spin-polarised): from 90 s (22 atoms, 117 k-points, cell with vacuum) to 18 min (55 atoms, 42 k-points, cell with vacuum) on 16 vCPUs, summing to 58 min.", "r²SCAN relaxation in a fixed cell (55 atoms, 18 k-points, spin-polarised, cell with vacuum, 12 steps): 2.1 h on 16 vCPUs (AMD EPYC).", "Together these used 57 vCPU-hours.", "These runs were for 4 cuts of its faces together."]}}